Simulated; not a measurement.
{"formula": "GdFeO3", "space_group": "Pnma", "property": "the optical frequencies, with the atoms that move in each", "method": {"name": "lattice dynamics at Γ, starting from the crystal as relaxed in PBE0", "program": "our DFT code", "run_in": "PBE0", "as_run": ["Our DFT code calculated the vibrations at Γ by perturbation theory in PBE0, for the relaxed crystal, in its magnetic order and averaged over that order's domains. The force constants come from a coarser k-mesh than usual, on which soft polar vibrations come out too soft."], "in_general": "The harmonic frequencies at the zone centre of the primitive cell are calculated in the ground state's own method and magnetic order, for a metal or an insulator. They leave out the longitudinal shift, anharmonicity and the rest of the zone, so they can't show that a crystal is stable. Against 15 or more crystals' measurements, r²SCAN's and HSE06's highest frequency was typically 2 or 3% off, more if soft. Our DFT code gives the force constants, or VASP the forces on displaced atoms, from which our own scripts take them. The scripts impose the crystal's symmetry and the acoustic sum rule, and find the modes."}, "notes": ["Our DFT code calculated the vibrations at Γ by perturbation theory in PBE0, for the relaxed crystal, in its magnetic order and averaged over that order's domains. The force constants come from a coarser k-mesh than usual, on which soft polar vibrations come out too soft."], "values": {"lowest_optical_vibration_at_Γ_in_cm⁻¹": 83, "highest_vibration_at_Γ_without_the_longitudinal_shift_in_cm⁻¹": 667}, "structure": {"cell": {"a": 5.609, "b": 7.665, "c": 5.343}, "sites": [["Gd", "4c", 0.0636, 0.25, 0.4833], ["Fe", "4a", 0, 0, 0], ["O", "4c", 0.4655, 0.25, 0.6034], ["O", "8d", 0.1993, 0.5539, 0.6979]], "relaxed_in": "PBE0", "starting_structure": "a measured one from the Crystallography Open Database"}, "notes_on_the_results": {"notes": ["Optical vibrations at Γ in cm⁻¹, each with the element that has the largest share of its kinetic energy: 83 (85% Gd), 100 (80% Gd), 109 (98% Gd), 110 (80% Gd), 111 (97% Gd), 126 (96% Gd), 136 (90% Gd), 148 (87% Gd), 156 (37% O), 157 (98% Gd), 163 (61% Fe), 165 (77% Fe), 173 (36% Gd), 189 (55% Fe), 198 (95% Fe), 234 (53% O), 241 (61% O), 242 (94% O), 243 (64% Fe), 249 (89% O), 262 (70% Fe), 281 (60% Fe), 290 (65% O), 290 (98% O), 300 (63% Fe), 305 (84% Fe), 308 (78% Fe), 320 (96% O), 328 (71% O), 329 (83% O), 330 (100% O), 337 (57% O), 341 (84% O), 346 (60% Fe), 347 (96% O), 352 (99% O), 385 (81% O), 395 (98% O), 407 (100% O), 412 (100% O), 412 (100% O), 418 (84% O), 459 (100% O), 475 (99% O), 477 (96% O), 479 (100% O), 485 (98% O), 491 (97% O), 513 (98% O), 515 (98% O), 524 (98% O), 535 (100% O), 538 (82% O), 544 (98% O), 614 (98% O), 637 (100% O), 667 (100% O). In a polar crystal these are the transverse frequencies.", "Each element's frequency in cm⁻¹, if one of its atoms moved in every primitive cell, all in step, with the other atoms held, as a root mean square over sites and directions: Gd 145, Fe 264 and O 421. The root mean square of all the frequencies at Γ, with the three acoustic ones as zero, is 353 cm⁻¹."]}, "run_times": {"this_calculation": ["Our DFT code, PBE0 DFPT Γ-point phonons with their ground state (20 atoms, 3×3×3 k-mesh, spin-polarised): 49 min on 32 vCPUs (AMD EPYC)."]}}